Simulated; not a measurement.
{"formula": "Tl5Ce2Br12", "space_group": "C2/m", "property": "relaxed structure and formation energy", "method": {"name": "r²SCAN+U (U = 1 eV on Ce)", "program": "dft", "known_error": "On oxides and halides of Ce and uranium in our tests, it missed measured formation enthalpies by 0.04 eV per atom on average."}, "notes": ["The values with spin–orbit coupling rest on a further run, with no atom moved and the spins started along c. All the others leave it out.", "The hull is built from a list of measured and predicted phases of these elements, in the same method. Most of those were relaxed by a learned potential and then loosely by DFT, which in a few left the potential's cell as it was.", "The energies of the metals with a U, and of O₂, F₂ and Cl₂, each have a shift that is fitted to measured formation enthalpies.", "A label such as Tl1 counts that element's sites, in the structure's order.", "The formation energy is relative to hcp Tl, Ce's fitted energy and solid Br₂.", "Our list of phases has no other structure of this formula, so none was compared.", "The electrons with a U may settle in several states, and this is the lowest that a search found in this cell. The moment on Ce is the spin alone, without the orbital moment, which opposes the spin and is usually larger.", "The formation energy isn't corrected for spin–orbit coupling.", "In our tests on UO₂, CeO₂ and CeF₃, the gap in r²SCAN+U was about 1 to 3 eV too narrow (against the measured gaps in Chen and Kaltsoyannis, J. Phys. Chem. C 126, 11426, 2022; Lukens et al., Chemical Science, 2023; and Itoh et al., Journal of Luminescence, 2009).", "r²SCAN+U can choose the wrong magnetic order, or give one to a crystal that really has none."], "caution": "Some of these results are doubtful; see the notes after them.", "structure": {"cell": {"a": 17.712, "b": 8.738, "c": 10.14, "beta": 109.66}, "sites": [["Tl", "2a", 0, 0, 0], ["Tl", "4i", 0.2787, 0, 0.1142], ["Tl", "4i", 0.3134, 0, 0.6906], ["Ce", "4h", 0, 0.2545, 0.5], ["Br", "4i", -0.0027, 0, 0.6885], ["Br", "4i", 0.4942, 0, 0.2952], ["Br", "8j", 0.1279, 0.236, 0.0555], ["Br", "8j", 0.1706, 0.2719, 0.595]], "relaxed_in": "r²SCAN+U (U = 1 eV on Ce)", "before_relaxation": {"source": "a calculated one from the Alexandria database", "space_group": "C2/m", "cell": {"a": 18.285, "b": 8.707, "c": 10.807, "beta": 109.56}, "sites": [["Tl", "2a", 0, 0, 0], ["Tl", "4i", 0.2809, 0, 0.1199], ["Tl", "4i", 0.3222, 0, 0.7345], ["Ce", "4h", 0, 0.2508, 0.5], ["Br", "4i", 0.0102, 0, 0.6834], ["Br", "4i", 0.4914, 0, 0.3135], ["Br", "8j", 0.1431, 0.2549, 0.0494], ["Br", "8j", 0.1585, 0.2584, 0.569]]}}, "values": {"formation_energy_eV_per_atom": -1.415, "energy_above_hull_meV_per_atom": 96, "band_gap_eV": 0.24, "gap_is_direct": false, "least_direct_gap_eV": 0.94, "density_g_per_cm3": 5.08, "volume_Å3_per_atom": 38.89, "magnetic_order": "ferromagnetic", "kind_of_order_is_decided_in_this_method": false, "net_moment_μB_per_formula_unit": 3.0, "band_gap_with_spin_orbit_eV": 0.23, "dimensions_of_bonding": 3, "is_polar": false, "nearest_neighbours_Å": {"Ce–Br": 2.85, "Tl–Br": 2.97}, "neighbours": {"Tl1": "6 Br (4 at 2.97 and 2 at 3.14 Å) [TlBr₆ octahedron, angles 87 to 93°]", "Tl2": "7 Br at 3.27 to 3.64 Å", "Tl3": "7 Br at 3.35 to 3.60 Å", "Ce": "6 Br (2 at 2.85, 2 at 2.94 and 2 at 2.96 Å) [CeBr₆ octahedron, angles 82 to 96°]", "Br1": "2 Ce at 2.94 Å and 1 Tl at 3.14 Å", "Br2": "2 Ce at 2.96 Å (93° apart) and 2 Tl at 3.36 and 3.64 Å", "Br3": "4 Tl at 2.97 to 3.60 Å", "Br4": "1 Ce at 2.85 Å and 3 Tl (1 at 3.37, 1 at 3.42 and 1 at 3.60 Å)"}, "lowest_mixture_of_other_formulas": [{"formula": "Tl2CeBr5", "space_group": "Pnma", "share_of_atoms": 0.842, "formation_energy_eV_per_atom": -1.652, "structure_is_from": "Alexandria"}, {"formula": "TlBr2", "space_group": "Pnna", "share_of_atoms": 0.158, "formation_energy_eV_per_atom": -0.753, "structure_is_from": "the Materials Project"}], "energy_above_that_mixture_meV_per_atom": 96}, "notes_on_the_results": {"notes": ["DFT reaches this structure both by itself and after a learned potential has taken the relaxation's first steps. No distortion of lower symmetry was looked for, except any that an order of spins or orbitals brings, so the crystal may be unstable against one.", "The lowest orders that were compared lie within 1 meV per magnetic atom of each other, so in this method the crystal would order only below about 10 K, if at all, unless other pairs of spins couple more strongly.", "The crystal's relaxation moved far from the starting structure.", "Through its 6 Br, Tl1 shares edges with 2 Tl, and corners with 8 Tl (Tl–Br–Tl 130 to 143°) and 4 Ce. Through its 7 Br, Tl2 shares edges with 7 Tl and 2 Ce, and corners with 3 Tl. Through its 7 Br, Tl3 shares edges with 6 Tl and 2 Ce, and corners with 3 Tl and 2 Ce. Through its 6 Br, Ce shares edges with 4 Tl and 2 Ce, and corners with 4 Tl.", "The magnetic order is undecided, since the lowest states are too close to rank with confidence.", "Occupations of the f shells' natural orbitals, out of 1 for each spin, with U = 1 eV on Ce: Ce, majority 1.00, 0.05, 0.03 × 2, 0.01 × 3 and minority 0.03, 0.02 × 2, 0.01 × 3, 0.00.", "The band gap runs from the top of the valence bands at the zone-boundary point k = (1, 0, −0.5) in the majority spin to the bottom of the conduction bands at a point near k = (0, 0.59, 0) in the other. The least direct gap within one spin lies at a point near k = (0, 0.59, 0). Here k is in the reciprocal axes of the conventional cell."]}, "run_times": {"relaxation_and_ground_state": ["The learned potential PET-MAD, first guess at the structure, which DFT may not use (19 atoms): 17 s on 4 vCPUs (Intel Xeon).", "r²SCAN+U single point, 7 runs (19 atoms): from 67 s (12 k-points, spin-polarised, light settings) to 6.5 min (16 k-points, spin-polarised) on 4 vCPUs (Intel Xeon), summing to 21 min.", "r²SCAN+U single point, 19 runs (spin-polarised): from 33 s (19 atoms, 30 k-points, light settings) to 11 min (38 atoms, 15 k-points, light settings) on 16 vCPUs, summing to 39 min.", "r²SCAN+U search for the lowest filling of the orbitals, 3 runs (19 atoms, 6 k-points, spin-polarised, light settings): 1.8 to 25 min each on 4 vCPUs (Intel Xeon), summing to 28 min.", "r²SCAN+U relaxation, 8 runs (spin-polarised): from 68 s (19 atoms, 15 k-points, 2 steps) to 31 min (19 atoms, 60 k-points, 19 steps) on 16 vCPUs, summing to 88 min.", "r²SCAN+U single point with band energies, 4 runs (19 atoms, spin-polarised): from 2.1 min (100 k-points, bands at 26 k-points) to 3.2 min (100 k-points, bands at 79 k-points) on 16 vCPUs (Intel Xeon), summing to 9.8 min.", "r²SCAN+U+SOC single point with band energies (19 atoms, 3×3×3 k-mesh, bands at 18 k-points): 11 min on 16 vCPUs (Intel Xeon).", "Together these used 43 vCPU-hours."]}}